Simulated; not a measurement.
{"formula": "YScCTe", "space_group": "P-6m2", "property": "orbital make-up of the electronic states", "method": {"name": "r²SCAN, with Löwdin's projections of the states", "program": "our DFT code", "known_error": "In our tests on 61 crystals, our DFT code and VASP agreed within 0.05 eV on a centre and 1 point on a share nine times in ten, but another choice of orbitals often changes a share by 10 to 60% of itself, and typically moves a centre by 0.1 eV, or by 0.3 for an early metal's d and 0.7 for a metal's p."}, "notes": ["Our DFT code projects the states on free atoms' orbitals, made orthogonal by Löwdin's method, and our own script averages over energy, so counts and shares are approximate.", "A shell's centre is the mean energy of the middle 80% of its filled states, over all its element's atoms, and its marks are the means around their 10% and 90% points. Its count includes its share of the bonds, so a formally empty shell has one too.", "Energies are from the Fermi level, and states are counted down to −17 eV. A shell may have gaps between its marks, so its centre is a mean and needn't be a level. Weight in a distant band can pull a mark far out, and the centre too.", "Densities of states are of both spins, and are converged to about 5%, except beside narrow peaks and in dips. Those at the Fermi level are averaged over about 0.1 eV, so beside a steep edge they take in its tail.", "The rest of the states lies in shells that aren't named, such as most elements' outer s, or in no orbital, as between the atoms. Most metals' empty p shells aren't projected on, so their neighbours' counts and shares take in part of that weight.", "The d shells of Y and Sc are wide enough to take in part of the neighbours' states, so their weight in the filled states and at the Fermi level can be too high.", "These states are calculated without spin–orbit coupling, which would split Te 5p."], "structure": {"cell": {"a": 3.732, "c": 13.505}, "sites": [["Y", "2g", 0, 0, 0.3348], ["Sc", "2h", "1/3", "2/3", 0.1503], ["C", "2i", "2/3", "1/3", 0.2378], ["Te", "1a", 0, 0, 0], ["Te", "1d", "1/3", "2/3", 0.5]], "relaxed_in": "r²SCAN", "starting_structure": "a calculated one from the Open Quantum Materials Database"}, "values": {"filled_shells": {"Y 4d": {"electrons_per_atom": 2.0, "centre_eV": null, "lower_mark_eV": null, "upper_mark_eV": -1.3}, "Sc 3d": {"electrons_per_atom": 1.7, "centre_eV": null, "lower_mark_eV": null, "upper_mark_eV": -1.2}, "C 2p": {"electrons_per_atom": 3.5, "centre_eV": -1.82, "lower_mark_eV": -3.0, "upper_mark_eV": -1.3}, "Te 5s": {"electrons_per_atom": 1.7, "centre_eV": -11.62, "lower_mark_eV": -12.4, "upper_mark_eV": -9.9}, "Te 5p": {"electrons_per_atom": 4.6, "centre_eV": -3.21, "lower_mark_eV": null, "upper_mark_eV": -1.1}}, "states_at_the_fermi_level_per_eV_per_atom": 0.14, "mean_states_per_eV_per_atom_in_ranges_from_the_fermi_level": {"−1.5 to 0 eV": 0.45, "−0.3 to 0 eV": 0.099, "0 to 0.3 eV": 0.22, "0 to 1.5 eV": 0.33}, "shares_at_the_fermi_level_percent": {"Sc 3d": 38, "Y 4d": 29, "Te 5p": 23, "C 2p": 7, "the rest": 3}, "states_at_the_fermi_level_per_eV_per_atom_of_its_element": {"Y 4d": 0.16, "Sc 3d": 0.21, "C 2p": 0.037, "Te 5s": 0.001, "Te 5p": 0.13}}, "ground_state": {"method": "r²SCAN", "program": "our DFT code", "energy_above_hull_meV_per_atom": 65, "magnetic_order": "none"}, "notes_on_the_results": {"notes": ["Part of Y 4d lies far down, among the s bands, which pull its lower mark down to −9.5 eV, and can pull its centre too, which comes out at −3.08 eV, so neither is given as a value.", "Part of Sc 3d lies far down, among the s bands, which pull its lower mark down to −7.5 eV, and can pull its centre too, which comes out at −2.44 eV, so neither is given as a value.", "Part of Te 5p lies far down, among the s bands, which pull its lower mark down to −4.9 eV, so that isn't given as a value.", "Within 1.5 eV of the Fermi level the density of states, per eV and atom and averaged over about 0.1 eV, is highest (1.90) at the lower end of that range. Within 1.5 eV of the Fermi level it is lowest (0.084) at −0.25 eV."]}, "run_times": {"this_property": ["Our DFT code, r²SCAN single point with density of states (8 atoms, 363 k-points, 2,000-point k-mesh for the density of states): 1.7 min on 4 vCPUs (Intel Xeon)."]}}